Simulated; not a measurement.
{"subject": "Segregation of S in place of Ru to the coincidence interface of RuAl(110) with Ta-terminated WC-type TaN(0001)", "series": ["Guests in place of Ru at the coincidence interface of RuAl(110) with Ta-terminated WC-type TaN(0001), in which the guest changes", "S in place of Ru at the interfaces of RuAl (CsCl type), in which the other material or the faces that meet changes"], "method": "Plane-wave PAW r²SCAN, at a cutoff of 510 eV, with no spin–orbit coupling, zero-point energy or entropy. The periodic cell has 284 sites and one guest for every 1.51 nm² of the interface, 10.3 Å from its images. Its size is fixed, and its second interface, whose atoms are held, is 13.0 Å away across the RuAl. The learned potential PET-MAD proposed forms at the interface from 58 starts. r²SCAN relaxed 7 of those forms, mostly the likeliest to be lowest. The perfect crystal, in a cell of 128 sites, was searched likewise. Throughout, the perfect crystal included, the guest replaces one Ru atom. It may prefer another sort of site, which isn't compared here. A guest beside a vacancy wasn't tried, and a large one may lie lower there. Nor was it tried on the sites of the TaN or inside that, where it may lie lower. Relaxations ran to 0.015 eV/Å, looser than the program's default, on 3 k-points with a Gaussian smearing of 0.25 eV. Each energy is a single point on 18 k-points, at a smearing of 0.15 eV, with a search for lower electronic states, extrapolated to no smearing. In those the program solves a few k-points and interpolates to the rest, which isn't its default, and the search's trials take a coarser mesh. The other cells' meshes are about as dense. The other methods are such single points on r²SCAN's lowest structures, scaled to their own volume of RuAl: PBEsol (480 eV, lengths × 0.9975) and RPBE (480 eV, lengths × 1.0131). Neighbours are an element's atoms up to 1.25 times as far as its nearest. A segregation energy is a form's energy less that of the guest's lowest form in the perfect crystal, so a negative one means that the interface binds it. Whether the guest would dissolve or precipitate isn't tested.", "known_errors": "In our tests on 6 cases at interfaces, twice the area moved the lowest segregation energy by 0.04 eV on average (8% of the mean size, and at most 0.11 eV), and the change in the work of separation by 0.07 eV on average (8% of the mean size, and at most 0.18 eV). Harder searches on other potentials found a form over 0.05 eV lower, in the bulk or at the interface, in none of 20 random cases, and on the faces in 4 of 20. None of those tests had a compound wire or SiO2. ", "lab_check": "Too few measurements could be compared to pass or fail our segregation energies at interfaces. Against the only one, a loosely measured enthalpy at Al's interface with Al₂O₃, r²SCAN bound the guest too weakly, by 57% of the measured size.", "clean_interface": {"method": "r²SCAN", "surface_cells_of_wire_and_partner": [6, 10], "angle_between_their_shortest_lattice_vectors_deg": 24.7, "wire_strain_percent": 0, "partner_principal_strains_percent": [1.6, -0.5], "wire_thickness_A": 13.0, "partner_thickness_A": 11.1, "wire_atoms_in_a_full_layer": 24, "wire_atoms_added_at_the_interface": 0, "wires_outer_layers": [{"atoms": 24, "spacing_from_the_partners_first_layer_A": 2.37}], "pairs_across_the_interface": {"Al-N": {"shortest_A": 3.94}, "Al-Ta": {"shortest_A": 2.65, "within_3.49_A": {"pairs_per_nm2": 17.2, "mean_A": 2.93}}, "Ru-N": {"shortest_A": 3.7}, "Ru-Ta": {"shortest_A": 2.45, "within_3.79_A": {"pairs_per_nm2": 31.8, "mean_A": 3.04}}}, "work_of_separation_J_m2": 5.07, "work_of_parting_one_layer_within_the_wire_J_m2": 4.23, "found_by": "learned potentials' searches over translations and the number of the wire's formula units, with the lowest forms relaxed in r²SCAN. The orientation and termination were chosen, and the interface was kept sharp."}, "in_the_perfect_crystal": [{"form": "in place of Ru", "r²SCAN": {"site_without_the_guest": {"neighbours": "8 Al at a mean 2.58 Å and 6 Ru at a mean 2.98 Å", "Voronoi_volume_A3": 13.3}, "guest_off_that_site_A": 0.56, "guest_to_neighbours_A": {"Al": [2.34, 2.62, 2.62, 2.62, 2.91, 2.91, 2.92], "Ru": [2.57, 2.58, 2.58]}, "guest_Voronoi_volume_A3": 14.4, "largest_move_of_the_host_A": 0.32, "guest_Bader_charge_e": -1.23}}], "at_the_interface": [{"form": "in place of Ru, 0.5 Å from the plane (the roomiest site)", "such_places_per_nm2": 1.32, "r²SCAN": {"site_without_the_guest": {"neighbours": "2 Ta at a mean 2.75 Å, 6 Al at a mean 2.64 Å and 4 Ru at a mean 3.07 Å", "Voronoi_volume_A3": 14.8}, "guest_off_that_site_A": 1.01, "guest_to_neighbours_A": {"Ru": [2.3], "Al": [2.31, 2.83], "Ta": [2.34, 2.48, 2.51], "N": [3.16]}, "guest_Voronoi_volume_A3": 14.8, "largest_move_of_the_host_A": 0.24, "guest_Bader_charge_e": -1.44, "segregation_energy_eV": -1.39}}, {"form": "in place of Ru, 0.6 Å from the plane", "such_places_per_nm2": 1.32, "r²SCAN": {"site_without_the_guest": {"neighbours": "1 Ta at a mean 2.45 Å, 6 Al at a mean 2.63 Å and 4 Ru at a mean 3.03 Å", "Voronoi_volume_A3": 14.7}, "guest_off_that_site_A": 0.98, "guest_to_neighbours_A": {"Al": [2.27, 2.78], "Ru": [2.28], "Ta": [2.33, 2.56, 2.65]}, "guest_Voronoi_volume_A3": 14.9, "largest_move_of_the_host_A": 0.27, "guest_Bader_charge_e": -1.53, "segregation_energy_eV": -0.93}}, {"form": "in place of Ru, 0.5 Å from the plane", "such_places_per_nm2": 1.32, "r²SCAN": {"site_without_the_guest": {"neighbours": "6 Al at a mean 2.62 Å, 4 Ta at a mean 2.96 Å and 4 Ru at a mean 3.18 Å", "Voronoi_volume_A3": 14.7}, "guest_off_that_site_A": 0.9, "guest_to_neighbours_A": {"Ta": [2.4, 2.46, 2.48], "Al": [2.42, 2.51, 2.99], "Ru": [2.47], "N": [3.17]}, "guest_Voronoi_volume_A3": 15.1, "largest_move_of_the_host_A": 0.17, "guest_Bader_charge_e": -1.47, "segregation_energy_eV": -0.82}}, {"form": "in place of Ru, 0.5 Å from the plane", "such_places_per_nm2": 1.32, "r²SCAN": {"site_without_the_guest": {"neighbours": "6 Al at a mean 2.67 Å, 3 Ta at a mean 2.85 Å and 4 Ru at a mean 3.01 Å", "Voronoi_volume_A3": 14.7}, "guest_off_that_site_A": 1.07, "guest_to_neighbours_A": {"Al": [2.25], "Ru": [2.36], "Ta": [2.37, 2.4, 2.49]}, "guest_Voronoi_volume_A3": 15.2, "largest_move_of_the_host_A": 0.34, "guest_Bader_charge_e": -1.4, "segregation_energy_eV": -0.47}}, {"form": "in place of Ru, 3.4 Å from the plane", "such_places_per_nm2": 1.32, "r²SCAN": {"site_without_the_guest": {"neighbours": "8 Al at a mean 2.56 Å and 6 Ru at a mean 3.02 Å", "Voronoi_volume_A3": 13.1}, "guest_off_that_site_A": 0.56, "guest_to_neighbours_A": {"Al": [2.33, 2.59, 2.64, 2.65, 2.8, 2.86], "Ru": [2.48, 2.49, 2.52]}, "guest_Voronoi_volume_A3": 13.6, "largest_move_of_the_host_A": 0.31, "guest_Bader_charge_e": -1.25, "segregation_energy_eV": -0.34}}, {"form": "in place of Ru, 0.6 Å from the plane", "such_places_per_nm2": 1.32, "r²SCAN": {"site_without_the_guest": {"neighbours": "3 Ta at a mean 2.82 Å, 6 Al at a mean 2.66 Å and 4 Ru at a mean 3.01 Å", "Voronoi_volume_A3": 14.6}, "guest_off_that_site_A": 0.74, "guest_to_neighbours_A": {"Ta": [2.37, 2.44, 2.62], "Ru": [2.41], "Al": [2.44, 2.67], "N": [3.21]}, "guest_Voronoi_volume_A3": 15.0, "largest_move_of_the_host_A": 0.23, "guest_Bader_charge_e": -1.34, "segregation_energy_eV": -0.27}}, {"form": "in place of Ru, 3.9 Å from the plane (the tightest site)", "such_places_per_nm2": 1.32, "r²SCAN": {"site_without_the_guest": {"neighbours": "8 Al at a mean 2.55 Å and 6 Ru at a mean 3.03 Å", "Voronoi_volume_A3": 13.0}, "guest_off_that_site_A": 0.61, "guest_to_neighbours_A": {"Al": [2.3, 2.57, 2.6, 2.66, 2.84], "Ru": [2.47, 2.51, 2.55]}, "guest_Voronoi_volume_A3": 13.6, "largest_move_of_the_host_A": 0.33, "guest_Bader_charge_e": -1.27, "segregation_energy_eV": 0.11}}], "lowest_form": {"segregation_energy_eV": {"r²SCAN": -1.39, "PBEsol": -1.46, "RPBE": -1.36}, "agreement": "The methods agree on the sign. In r²SCAN, PBEsol and RPBE the interface binds the guest. They span 0.10 eV, or 7% of the largest."}, "cohesion": {"method": "The cell is parted between its two materials by 13 Å of vacuum, with a dipole correction, and relaxed. The change in the work of separation is the guest's energy on the faces less that in its lowest form at the interface (Rice and Wang's measure), so a positive one strengthens it and a negative one embrittles it. This is ideal brittle parting, with no plasticity, and it matters only as far as the guest gathers there. r²SCAN relaxed 2 of the potential's forms on the faces. The two materials stay joined at the cell's second interface.", "lab_check": "This sort missed its lab check, of the sign of a guest's effect on adhesion. With the guest in the lowest form that counted on either face, r²SCAN (in some cases r²SCAN+rVV10) had the right sign in 12 of 13 cases where it lowers a measured adhesion, and in 6 of 11 where it raises one (3 of 11 before we found values on oxides' faces unsound, and stopped counting them). With the guest kept on the wire's face those were 9 of 13 and 9 of 11. Most of the measurements are loose, and a bare face can be far more reactive than a real one.", "doubts": ["Some of these results are doubtful; see the notes after them."], "with_the_guest_on_the_face_of_the_wire": {"form": "1.4 Å beyond the outermost plane of the face of RuAl, with one Ru site left empty 2.0 Å away", "r²SCAN": {"site_without_the_guest": {"neighbours": "6 Al at a mean 2.58 Å and 4 Ru at a mean 2.98 Å"}, "guest_off_that_site_A": 1.98, "guest_to_neighbours_A": {"Ru": [2.28], "Al": [2.42, 2.46]}, "largest_move_of_the_host_A": 0.24, "guest_Bader_charge_e": -1.15, "change_in_work_function_eV": 0.08, "segregation_energy_eV": -2.82}, "change_in_work_of_separation_eV_per_guest": {"r²SCAN": -1.43, "PBEsol": -1.19, "RPBE": -1.36}, "at_this_coverage": {"r²SCAN": {"J_m2": -0.15, "percent_of_the_clean_work": -3.0}}, "agreement": "The methods agree on the sign. In r²SCAN, PBEsol and RPBE it lowers the work of this parting, which isn't the easiest. They span 0.24 eV, or 17% of the largest."}, "with_the_guest_on_the_face_of_the_other_material": {"form": "1.7 Å beyond the outermost plane of the face of TaN, with one Ru site left empty on the other face", "r²SCAN": {"site_without_the_guest": {"neighbours": "6 Al at a mean 2.58 Å and 4 Ru at a mean 2.98 Å"}, "guest_to_neighbours_A": {"Ta": [2.46, 2.47, 2.47], "N": [3.17]}, "largest_move_of_the_host_A": 0.09, "guest_Bader_charge_e": -1.05, "change_in_work_function_eV": 0.02, "segregation_energy_eV": -5.04}, "change_in_work_of_separation_eV_per_guest": {"r²SCAN": -3.65, "PBEsol": -3.28, "RPBE": -3.44}, "at_this_coverage": {"r²SCAN": {"J_m2": -0.39, "percent_of_the_clean_work": -7.6}}, "agreement": "The methods agree on the sign. In r²SCAN, PBEsol and RPBE it lowers the work of separation of the interface. They span 0.37 eV, or 10% of the largest."}, "notes_on_the_results": {"doubts": ["In r²SCAN, on the faces, the cell without the guest is magnetic, which may be an artefact.", "The clean RuAl parts more easily within itself, so this isn't where the joint would break, and its own atoms may also gain by staying on the other face."]}}, "structure": {"about": "The lowest form at the interface, relaxed in r²SCAN, in Å, from the guest outwards. The interface is normal to z.", "cell": [[5.965, 8.436, 0.0], [-11.931, 8.436, 0.0], [0.605, -0.431, 24.019]], "atoms": "S 0.00 0.00 0.00; Ru -2.19 -0.47 -0.52; Al -0.59 1.96 -1.07; Ta 1.57 -0.13 1.74; Ta -0.90 1.63 1.64; Ta -1.15 -1.36 1.77; Al -0.64 -2.65 -0.74; Al -0.56 -0.33 -2.89; Al 2.40 1.60 -0.77; N -0.19 0.04 3.16; Al 2.46 -2.33 -0.77; Ru 0.99 1.78 -2.90; Ta 1.17 -3.08 1.73; Al 2.48 -0.34 -2.80; Ru 0.94 -2.43 -2.80; Ta 1.86 2.89 1.69; Ru -2.06 1.75 -2.89; Ru 0.88 3.82 -0.54; Ta -3.58 0.30 1.69; Al -3.50 1.80 -0.77; Ru 4.11 -0.30 -0.49; N 2.17 -1.68 3.19; N 2.47 1.29 3.18; Ru -2.00 -2.45 -2.84; N 0.11 3.00 3.13; N -0.50 -2.92 3.21; N -2.60 1.72 3.13; N -2.88 -1.22 3.15; Ru -2.03 3.96 -0.53; Al -3.60 -2.49 -1.01; Al -3.53 -0.36 -2.85; Ta 3.81 -1.88 1.69; Ta 4.12 1.18 1.69; Ru 1.05 -4.48 -0.47; Ta 1.47 -0.12 4.59; Ta -1.43 -4.31 1.69; Ta -0.56 4.53 1.66; Al -0.54 3.90 -2.89; Ta -0.91 1.58 4.55; Ta -3.86 -2.61 1.63; Ta -1.21 -1.38 4.59; Ta -3.31 3.28 1.67; Ru 0.97 -0.31 -4.93; Ru -5.00 -0.27 -0.54; Ru 3.94 1.80 -2.79; Ru -2.28 -4.64 -0.60; Al -0.53 1.78 -5.01; Al -0.53 -4.57 -2.78; Ru -2.02 -0.33 -4.97; Ru 3.98 -2.39 -2.79; Al 2.41 3.90 -2.89; Al -0.52 -2.42 -4.99; Ta 1.16 -3.08 4.60; Ta 1.77 2.84 4.57; N 4.79 -0.43 3.16; Al 2.49 -4.48 -2.75; Ta -3.60 0.31 4.56; Al 5.48 1.85 -0.77; Al 2.49 1.79 -5.00; N 1.82 -4.65 3.18; Al -3.48 3.94 -2.83; N 2.80 4.26 3.13; Ru -4.94 1.80 -2.89; Al 2.47 -2.40 -4.92; N -0.22 0.03 6.01; N -2.31 4.65 3.12; Al -0.50 6.02 -0.78; Al 5.60 -2.27 -0.74; Ru 4.20 -4.38 -0.59; Al 5.48 -0.27 -2.76; N -5.29 0.43 3.13; Ta 3.45 -4.84 1.70; Ta 3.84 -1.84 4.59; Ta 4.15 1.13 4.59; Ru -4.89 3.93 -0.52; Ru -5.05 -2.43 -2.91; Ru 3.98 -0.30 -4.91; Al -3.51 1.78 -5.03; Ta 0.84 -6.11 1.70; Ru 0.97 3.89 -4.99; Ta -0.62 4.53 4.55; N 4.50 -3.42 3.17; Ta -1.51 -4.34 4.58; Ta -3.31 3.25 4.56; Ta -6.01 1.96 1.64; Ta -3.89 -2.64 4.54; N 5.15 2.54 3.18; Al -3.50 -2.44 -5.00; Ta -6.29 -0.95 1.67; Ru -2.02 3.89 -4.96; N 2.15 -1.68 6.03; N 2.46 1.28 6.02; Ta 6.41 -0.61 1.69; N 0.08 2.99 5.99; N 0.38 5.94 3.13; N -0.53 -2.94 6.03; Ru 0.98 -4.52 -4.90; N -2.60 1.73 6.00; N -2.91 -1.23 6.00; Al -6.45 1.85 -0.98; N -5.02 3.38 3.14; Ru -1.96 6.02 -2.88; Ru -2.01 -4.53 -4.94; Al 2.60 -6.47 -0.73; Ru -5.00 -0.33 -4.96; Al -3.46 6.06 -0.98; Al -6.47 -0.27 -2.83; Ta -3.03 6.18 1.64; Al -0.52 -0.32 -7.09; Ru 7.20 -0.18 -0.59; Ru 1.01 -6.60 -2.79; Ta 6.16 -3.60 1.70; Ru 0.97 1.79 -7.11; Al 2.46 -0.30 -7.02; Ta 3.53 -4.79 4.59; Ru 0.98 -2.42 -7.07; Al 5.45 1.81 -4.92; Ru -2.01 1.77 -7.11; Ta 1.46 -0.13 7.46; Ta 0.85 -6.06 4.59; Ta -0.91 1.59 7.43; Al 5.51 -4.51 -2.85; Ta -1.21 -1.37 7.45; Al 5.45 -2.41 -4.94; N 4.84 -0.43 6.03; Ru 3.95 -4.51 -4.90; Ru -2.01 -2.43 -7.11; Ta -6.00 1.97 4.55; Ta -6.29 -0.97 4.56; N 1.85 -4.65 6.03; Al -0.53 6.00 -5.03; N 2.76 4.25 6.00; Ru 6.95 -2.39 -2.85; Ru -7.87 -0.28 -0.52; Al -3.51 -0.34 -7.07; N -2.31 4.66 6.00; Ta 6.51 -0.58 4.58; N -5.30 0.45 6.00; Ru -4.97 3.91 -4.93; Al -0.53 3.88 -7.07; N 7.20 -2.12 3.14; Ta 1.77 2.84 7.44; N 7.48 0.81 3.17; Ta 1.15 -3.10 7.47; Ru 3.96 -6.60 -2.84; N 4.22 -6.35 3.15; Ta -3.02 6.19 4.55; Ta -3.59 0.32 7.43; N 4.53 -3.38 6.03; Ru 3.97 1.80 -7.08; N 5.13 2.53 6.02; Al -6.48 1.81 -4.96; Al -0.52 -4.52 -7.02; Ru 3.96 -2.41 -7.04; N 0.38 5.94 5.99; Al 2.47 3.89 -7.09; N -2.03 7.59 3.14; Ta 6.22 -3.52 4.58; Ru 6.93 -0.29 -4.89; N -5.00 3.39 6.01; Al -3.49 6.02 -4.96; Ta 3.83 -1.83 7.47; Ta 4.13 1.12 7.46; Ta 3.18 -7.82 1.70; Al 2.47 -6.63 -4.95; Al 2.47 -4.52 -7.00; Ta -0.61 4.54 7.43; Ta -1.52 -4.35 7.45; Ta -3.29 3.27 7.46; Al -3.51 3.88 -7.06; Ta -3.89 -2.63 7.43; N -0.21 0.04 8.85; Ru -5.02 1.77 -7.08; Al 5.46 -0.30 -7.01; Al 8.50 -0.29 -2.85; Ru -4.99 -2.45 -7.11; Ru 1.00 -0.31 -9.20; N 2.41 1.28 8.87; N 2.12 -1.71 8.88; N 0.10 3.02 8.82; N -2.88 -1.20 8.82; N -0.57 -2.94 8.87; Ru -7.96 -0.31 -4.93; N -2.56 1.74 8.86; Al -0.53 1.74 -9.25; Ru -2.04 -0.35 -9.23; Ru -2.04 5.99 -7.08; Al -0.49 -2.40 -9.23; Ta 3.24 -7.74 4.58; Ta 3.54 -4.79 7.49; Al -6.49 -0.34 -7.05; N 7.22 -2.11 6.02; Ta 0.85 -6.05 7.47; N 7.52 0.83 6.03; Ru 0.98 -6.62 -7.03; N 4.24 -6.33 6.02; Al 2.49 1.82 -9.23; Ta -5.99 1.99 7.45; Al 2.53 -2.42 -9.13; Ta -6.28 -0.95 7.46; N -2.02 7.60 6.01; Al 5.44 -4.53 -6.98; Ta 6.52 -0.57 7.48; Ru 3.96 -0.29 -9.13; Al -3.58 1.75 -9.15; Ru 0.94 3.87 -9.23; N 4.82 -0.43 8.90; Ru -2.02 3.84 -9.18; Ta -3.01 6.21 7.45; Ru 6.94 -2.43 -7.05; Al -3.52 -2.48 -9.25; N 2.77 4.26 8.85; N 1.84 -4.65 8.90; Ru 0.97 -4.51 -9.13; N -2.27 4.69 8.87; N -5.26 0.47 8.87; Ta 6.23 -3.51 7.46; Ru -1.98 -4.52 -9.20; Ta 1.44 -0.17 10.34; Ru -5.00 -0.38 -9.18; Ru 3.96 -6.65 -7.06; Ta -0.83 1.64 10.32; Ta -1.24 -1.33 10.33; N 5.10 2.50 8.88; N 4.53 -3.38 8.90; N 0.42 5.96 8.86; N -4.98 3.40 8.88; Al 5.51 1.80 -9.13; Ta 1.05 -3.13 10.35; Ta 1.74 2.89 10.33; Ta -3.50 0.37 10.30; Al 5.46 -2.40 -9.16; Ru 4.00 -4.54 -9.10; Al 8.42 -0.31 -6.98; Al -0.59 5.97 -9.15; Ru -5.07 3.88 -9.12; Ta 4.03 1.09 10.35; Ta 3.78 -1.91 10.34; Ta 3.25 -7.73 7.46; Al -0.50 -0.33 -11.22; Ta -0.52 4.59 10.30; Ta -3.82 -2.58 10.32; Ta -1.54 -4.39 10.34; Ta -3.26 3.29 10.37; Al -6.51 1.74 -9.18; Ru 6.98 -0.32 -9.10; Al -3.53 5.96 -9.18; Al 2.59 -0.18 -11.23; Al 2.47 -6.62 -9.16; N 7.23 -2.11 8.90; N 7.51 0.84 8.90; Ru 1.22 -2.33 -11.38; Ru 1.03 1.77 -11.52; N 4.25 -6.33 8.90; Ru -2.30 1.66 -11.43; Al -3.63 -0.53 -11.28; N -2.00 7.62 8.88; Al -0.65 3.69 -11.28; Ru -1.95 -2.45 -11.52; Ta 3.54 -4.79 10.40; Ta 0.80 -6.13 10.34; Al -0.39 -4.40 -11.23; Ta -5.93 1.98 10.34; Al 2.48 3.89 -11.22; Ta -6.24 -0.93 10.37; Al 2.50 -4.52 -11.00; Ru -8.05 -0.33 -9.12; Al -3.59 3.83 -11.01; Ru 4.20 1.89 -11.38; Ta 6.52 -0.58 10.40; Al 5.48 -0.30 -11.00; Ru 4.04 -2.41 -11.46; Ta -2.95 6.20 10.34; Ta 6.25 -3.49 10.36; Ru -5.13 1.69 -11.48; Al -6.57 -0.38 -11.01; Ru -5.28 -2.56 -11.43; Ru -2.15 5.91 -11.48; Ru 1.06 -6.63 -11.46; Ta 3.26 -7.71 10.36; Al -6.49 3.88 -11.23; Ru -5.02 6.02 -11.47; Ru -8.00 1.80 -11.47; Al -3.51 8.10 -11.23"}, "run_times": ["relaxations with the learned potential PET-MAD, which propose the guest's sites, 3 runs (128 to 284 atoms): 81 to 397 s each on 16 vCPUs (AMD EPYC, Intel Xeon).", "r²SCAN relaxation, 2 runs (128 atoms): 128 to 274 s each on 8 vCPUs (AMD EPYC).", "r²SCAN single point, with a search for lower electronic states, in the DFT code, 12 runs (128 to 284 atoms): 37 to 535 s each on one H200.", "r²SCAN single point, with a search for lower electronic states, in the DFT code (128 atoms): 280 s on 16 vCPUs (AMD EPYC).", "PBEsol stresses of the perfect crystal, for its lattice, in the DFT code (2 atoms): 5 s on 16 vCPUs (AMD EPYC).", "PBEsol single point, with a search for lower electronic states, in the DFT code (128 atoms): 121 s on 16 vCPUs (AMD EPYC).", "PBEsol single point, with a search for lower electronic states, in the DFT code, 6 runs (128 to 284 atoms): 22 to 98 s each on one H200.", "RPBE stresses of the perfect crystal, for its lattice, in the DFT code (2 atoms): 5 s on 16 vCPUs (AMD EPYC).", "RPBE single point, with a search for lower electronic states, in the DFT code (128 atoms): 216 s on 16 vCPUs (AMD EPYC).", "RPBE single point, with a search for lower electronic states, in the DFT code (128 atoms): 24 s on one H100.", "r²SCAN relaxation, 5 runs (284 atoms): 19 to 44 s each on one H200.", "r²SCAN relaxation, 8 runs (284 atoms): 720 to 1,795 s each on 16 vCPUs (AMD EPYC, Intel Xeon).", "RPBE single point, with a search for lower electronic states, in the DFT code, 5 runs (284 atoms): 49 to 132 s each on one H200."]}